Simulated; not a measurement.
{"formula": "BaCa2MgNi", "space_group": "P4/mmm", "property": "relaxed structure and formation energy", "method": {"name": "r²SCAN", "program": "dft", "known_error": "On magnetic metals in our tests, it missed measured formation enthalpies by 0.08 eV per atom and volumes by 2% on average. Its competing phases and elements may have used any of our builds. Put on one zero, their energies agreed within 0.13 meV per atom in nine of ten, but about one magnetic run in fifty ended in another state."}, "notes": ["A learned potential took the relaxation's first steps, and DFT finished it. No distortion of lower symmetry was looked for, except any that an order of spins or orbitals brings, so the crystal may be unstable against one.", "The hull is built from a list of measured and predicted phases of these elements, in the same method. Most of those were relaxed by a learned potential and then loosely by DFT, which in a few left the potential's cell as it was.", "In our tests the cohesive energies of 22 transition metals missed by 0.4 eV per atom on average, and a compound carries its elements' errors in proportion.", "The states at the Fermi level are averaged over about 0.1 eV.", "Our list of phases has no other structure of this formula, so none was compared.", "r²SCAN can give a metal moments that are too large, or that the real one lacks, and can choose the wrong order."], "values": {"formation_energy_eV_per_atom": -0.007, "energy_above_hull_meV_per_atom": 84, "cohesive_energy_eV_per_atom": 2.52, "band_gap_eV": 0.0, "states_at_fermi_level_per_eV_per_atom": 0.53, "unenhanced_sommerfeld_coefficient_mJ_per_K2_per_mol_of_atoms": 1.24, "density_g_per_cm3": 3.06, "volume_Å3_per_atom": 32.64, "magnetic_order": "ferromagnetic", "kind_of_order_is_decided_in_this_method": true, "net_moment_μB_per_formula_unit": 0.74, "dimensions_of_bonding": 3, "is_polar": false, "nearest_neighbours_Å": {"Mg–Ni": 2.67, "Ca–Ni": 2.76, "Ba–Ca": 3.84}, "neighbours": {"Ba": "8 Ca at 3.84 Å and 4 Mg at 3.91 Å [cuboctahedron]", "Ca": "2 Ni at 2.76 Å (180° apart), 4 Ba at 3.84 Å and 4 Mg at 3.84 Å", "Mg": "2 Ni at 2.67 Å (180° apart), 8 Ca at 3.84 Å and 4 Ba at 3.91 Å", "Ni": "2 Mg at 2.67 Å and 4 Ca at 2.76 Å"}, "shortest_distances_of_other_pairs_Å": {"Ca–Ca": 3.91}, "lowest_mixture_of_other_formulas": [{"formula": "Ca3Ni2", "space_group": "C2/m", "share_of_atoms": 0.5, "formation_energy_eV_per_atom": -0.102, "structure_is_from": "our own calculations"}, {"formula": "CaMg2", "space_group": "P6_3/mmc", "share_of_atoms": 0.3, "formation_energy_eV_per_atom": -0.131, "structure_is_from": "the Materials Project"}, {"formula": "Ba", "share_of_atoms": 0.2}], "energy_above_that_mixture_meV_per_atom": 84}, "structure": {"cell": {"a": 5.526, "c": 5.343}, "sites": [["Ba", "1a", 0, 0, 0], ["Ca", "2e", 0, 0.5, 0.5], ["Mg", "1c", 0.5, 0.5, 0], ["Ni", "1d", 0.5, 0.5, 0.5]], "relaxed_in": "r²SCAN", "before_relaxation": {"source": "a calculated one from the Alexandria database", "space_group": "P4/mmm", "cell": {"a": 5.556, "c": 5.298}, "sites": [["Ba", "1a", 0, 0, 0], ["Ca", "2e", 0, 0.5, 0.5], ["Mg", "1c", 0.5, 0.5, 0], ["Ni", "1d", 0.5, 0.5, 0.5]]}}, "notes_on_the_results": {"notes": ["The formation energy is relative to bcc Ba, fcc Ca, hcp Mg and ferromagnetic fcc Ni."]}, "run_times": {"relaxation_and_ground_state": ["The learned potential PET-OMat, first guess at the structure, which DFT may not use (5 atoms): 9 s on 4 vCPUs (AMD EPYC).", "r²SCAN single point, 12 runs: from 4 s (5 atoms, 200 k-points, light settings) to 27 s (10 atoms, 128 k-points, spin-polarised, light settings) on 4 vCPUs, summing to 2.8 min.", "r²SCAN single point (20 atoms, 64 k-points, spin-polarised, light settings): 17 s on 16 vCPUs (AMD EPYC).", "r²SCAN relaxation (5 atoms, 250 k-points, spin-polarised, 4 steps): 8 s on 16 vCPUs (AMD EPYC).", "r²SCAN single point with band energies (5 atoms, 588 k-points, bands at 153 k-points, spin-polarised): 12 s on 16 vCPUs (AMD EPYC).", "Together these used 22 vCPU-minutes."]}}